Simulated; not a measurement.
{"formula": "Mg3InGaO6", "space_group": "R3m", "property": "piezoelectric response", "method": {"name": "r²SCAN, from the Berry phases and stresses of strained cells, the Born charges and the vibrations at Γ, at 0 K", "program": "dft", "known_error": "In our tests of r²SCAN on three crystals like wurtzite, d₃₃ was 2 to 20% from the measured one, and a soft crystal's coefficients, or those whose electrons' and atoms' parts largely cancel, can be much further off."}, "notes": ["The coefficients are the independent ones of one domain, in Voigt's notation, with x along a and y in the plane of a and b. e is for a held strain, and d for a free crystal. Both change sign in the inverted crystal.", "The remaining notes are on the crystal's structure and ground state.", "The gap in r²SCAN is typically 20 to 30% too narrow, by our tests."], "values": {"largest_longitudinal_e_C_per_m2": 0.54, "largest_longitudinal_d_pC_per_N": 3.3, "largest_shear_d_pC_per_N": 4.2, "size_of_hydrostatic_d_pC_per_N": 1.0, "largest_longitudinal_g_mV_m_per_N": 38.7, "largest_thickness_coupling_k2_percent": 1.5, "largest_shear_thickness_coupling_k2_percent": 1.4, "largest_clamped_film_e31f_C_per_m2": 0.32, "largest_harvesting_figure_GPa": 1.2, "e_C_per_m2": {"e15": -0.05, "e22": 0.11, "e31": -0.08, "e33": 0.54}, "d_pC_per_N": {"d15": -1.1, "d22": 1.1, "d31": -1.1, "d33": 3.3}, "elastic_constants_GPa": {"C11": 232, "C12": 124, "C13": 101, "C33": 237, "C44": 58.5, "C14": -5.9}}, "structure": {"cell": {"a": 3.319, "c": 40.596}, "sites": [["Mg", "3a", 0, 0, 0], ["Mg", "3a", 0, 0, 0.1208], ["Mg", "3a", 0, 0, 0.5169], ["In", "3a", 0, 0, 0.2584], ["Ga", "3a", 0, 0, 0.3941], ["O", "3a", 0, 0, 0.0612], ["O", "3a", 0, 0, 0.1692], ["O", "3a", 0, 0, 0.3467], ["O", "3a", 0, 0, 0.4418], ["O", "3a", 0, 0, 0.5654], ["O", "3a", 0, 0, 0.9519]], "relaxed_in": "r²SCAN", "starting_structure": "a calculated one, made by putting other elements into a structure from the Materials Project or the Crystallography Open Database and relaxing it with the learned potential PET-OMat"}, "ground_state": {"method": "r²SCAN", "program": "dft", "energy_above_hull_meV_per_atom": 52, "magnetic_order": "none"}, "notes_on_the_results": {"notes": ["The longitudinal e is largest in size along c, at +0.54 C/m². Of that, −0.02 comes from the electrons with the atoms held, and +0.56 from the atoms' shifts.", "A plate's most nearly longitudinal thickness vibration has a coupling k² of up to 1.5%, with the plate's normal along c. Along it, the static permittivity with the cell held is 9.3, and the stiffness against stretching is 237 GPa. A shear thickness vibration's k² is up to 1.4%, with the normal along (x, y, z) = (0.00, −0.60, 0.80). Its motion is along (x, y, z) = (0.00, 0.83, 0.56), with an e of 0.27 C/m² in size and a stiffness at zero field of 64.5 GPa. The static permittivity along that normal is 8.8.", "In a film that its substrate holds in the plane, the transverse coefficient e₃₁,f, which is the charge on its faces for a stretch in the plane, is up to 0.32 C/m² in size, with the film's normal along (x, y, z) = (0.00, 0.10, 0.99). With that normal, e₃₁,f is −0.32 C/m² for a stretch along (x, y, z) = (1.00, 0.00, 0.00), against −0.28 for one across that. Of the −0.32, +0.01 comes from the electrons with the atoms held, and −0.33 from the atoms' shifts. The harvesting figure e₃₁,f²/ε is up to 1.2 GPa, with the normal along (x, y, z) = (0.00, 0.10, 0.99), where the film's relative permittivity is 9.4.", "In size, the largest longitudinal d is 3.3 pC/N, along c. The largest voltage coefficient g of a plate with electrodes on its faces, which is d over the free crystal's permittivity, both along its normal, is 38.7 mV m/N, along c. The largest shear coefficient of any cut is 4.2 pC/N in size, with the field along (x, y, z) = (0.00, −0.59, 0.81), and the shear in a plane that contains the field. The hydrostatic coefficient, which is the polarisation that an equal pressure on all sides gives, is 1.0 pC/N in size. For a field along the polar axis, in whichever sense gives the larger result, the least of the three principal strain coefficients is −1.1 pC/N."]}, "run_times": {"this_property": ["r²SCAN DFPT Γ-point phonons, permittivity and Born charges with their ground state (11 atoms, 128 k-points, further k-points of its own for the field's response): 50 s on 4 vCPUs (AMD EPYC 9R45).", "r²SCAN single point with Berry-phase polarisation (11 atoms, 8×8×8 k-mesh): 16 s on 4 vCPUs (AMD EPYC).", "r²SCAN single point with Berry-phase polarisation, 4 runs (11 atoms, 8×8×8 k-mesh): 11 to 13 s each on 16 vCPUs (AMD EPYC), summing to 48 s.", "Together these used 17 vCPU-minutes."]}}